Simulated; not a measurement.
{"formula": "SrZnV2O7", "space_group": "P2_1/c", "property": "surface energy and band edges", "of": {"face": "(1 0 0)", "termination": "O, with O at 1.01 Å and SrZnVO2 at 1.32 Å beneath it as cut"}, "method": {"name": "r²SCAN on a slab, with HSE06 for the band edges that are marked so", "program": "dft", "known_error": "In our tests on ten faces, ionisation energies were on average 0.4 eV off in HSE06 and 0.8 in r²SCAN, and up to 1.1 and 1.7 too low (MgO), and seven faces' affinities 0.3 and 0.4 eV off on average, and up to 0.9 and 1.2; the surface energy is untested."}, "notes": ["The band edges are the crystal's own, and leave out the face's states in the gap.", "The cut breaks 9.0 Sr–O (2.76 to 2.80 Å) and 4.5 Zn–O (2.02 Å) bonds per nm², for the two new faces together.", "The slab is bare and stoichiometric. A learned potential (PET-OMat) chose its cut and starting positions, from which r²SCAN relaxed it, with its middle held. A reconstruction may have been missed.", "The remaining notes are on the crystal's structure and ground state.", "In our tests on thirteen oxides of pentavalent V, the gap in r²SCAN was from 13% narrower than the measured one to 30% wider, and more often wider."], "structure": {"cell": {"a": 7.443, "b": 6.67, "c": 13.38, "beta": 117.52}, "sites": [["Sr", "4e", 0.2281, 0.1494, 0.4766], ["Zn", "4e", 0.2093, 0.1088, 0.7329], ["V", "4e", 0.2177, 0.6553, 0.4614], ["V", "4e", 0.3059, 0.5895, 0.7204], ["O", "4e", 0.0168, 0.6789, 0.9202], ["O", "4e", 0.1696, 0.6978, 0.1938], ["O", "4e", 0.2004, 0.0278, 0.8703], ["O", "4e", 0.2283, 0.0872, 0.2819], ["O", "4e", 0.2541, 0.5068, 0.5805], ["O", "4e", 0.4146, 0.698, 0.9927], ["O", "4e", 0.4416, 0.132, 0.6999]], "relaxed_in": "r²SCAN", "starting_structure": "a calculated one from the Materials Project", "slab": {"atoms": 132, "thickness_A": 19.8, "surface_cell": {"a": 6.67, "b": 13.38, "gamma": 90.0}}}, "values": {"surface_energy_J_per_m2": 0.48, "ionisation_energy_eV": 7.67, "electron_affinity_eV": 4.47, "ionisation_energy_hse06_eV": 8.45, "electron_affinity_hse06_eV": 4.03, "gap_at_face_eV": 3.02, "filled_surface_states_above_valence_top_eV": 0.17, "tensile_surface_stress_averaged_over_directions_N_per_m": 0.1, "outer_atoms_move_out_from_slab_middle_A": {"O": -0.08}}, "ground_state": {"method": "r²SCAN", "program": "dft", "energy_above_hull_meV_per_atom": 0, "magnetic_order": "none"}, "run_times": {"this_property": ["The learned potential PET-OMat, first guess at the structure, which DFT may not use (44 atoms): 10 s on 4 vCPUs (AMD EPYC).", "The learned potential PET-OMat, screening and relaxations of candidate slabs, 4 runs: from 4.4 min (at most 128 atoms, 1 face) to 16 min (at most 200 atoms, 7 faces) on 16 vCPUs, summing to 33 min.", "r²SCAN relaxation in a fixed cell, 6 runs (6 k-points, cell with vacuum): from 60 s (88 atoms, 6 steps) to 3.4 min (132 atoms, 7 steps) on 16 vCPUs (Intel Xeon), summing to 13 min.", "r²SCAN single point, 12 runs: from 13 s (88 atoms, 2 k-points, cell with vacuum) to 1.9 min (132 atoms, 6 k-points, cell with vacuum) on 16 vCPUs (Intel Xeon), summing to 9.1 min.", "r²SCAN single point with band energies, 4 runs: from 13 s (44 atoms, 18 k-points, bands at 1 k-point) to 4.0 min (132 atoms, 6 k-points, bands at 14 k-points, cell with vacuum) on 16 vCPUs (Intel Xeon), summing to 11 min.", "r²SCAN single point with band energies (44 atoms, 12 k-points, bands at 1 k-point): 52 s on 4 vCPUs (Intel Xeon).", "HSE06 single point with band energies (44 atoms, 12 k-points, bands at 3 k-points): 38 s on 16 vCPUs (Intel Xeon).", "HSE06 single point, 3 runs (88 atoms, cell with vacuum): from 1.8 min (2 k-points) to 6.0 min (4 k-points) on 16 vCPUs (Intel Xeon), summing to 9.7 min.", "Together these used 21 vCPU-hours.", "These runs were for 3 cuts of its faces together."]}}